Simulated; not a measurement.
{"formula": "Li2NiGe3O8", "space_group": "P4_332", "property": "magnetic ordering temperature, exchange couplings and magnons", "method": {"name": "r²SCAN+U (U = 2.4 eV on Ni) fit to collinear orders' energies, with a classical Monte Carlo", "program": "The DFT code and UppASD 6.0.2", "known_error": "On oxides and fluorides with a U it was mostly too low, and came within a quarter of the measured ordering temperature for 7 of 9 in our first test but only 1 of 11 in a second, where it gave 0.1 to 2 times the measured one, and it was far too high for a ferromagnetic iodide."}, "notes": ["These values belong to the calculated collinear order, which may well not be the real one, and another order would have others.", "The couplings are from the energies of collinear orders, with the relaxed crystal held. 9 runs were made, in cells of up to 112 atoms. The k-meshes have 8 to 27 points.", "The magnons are from linear spin-wave theory without anisotropy.", "The Curie–Weiss temperature is much rougher than an ordering temperature, and can have the wrong sign where couplings compete.", "A coupling's neighbours are the number of such pairs that an atom of its first site has, on average.", "With the same couplings, quantum spins S would have mean-field and Curie–Weiss temperatures (S + 1)/S times as large as these classical ones.", "With a U the couplings and magnons may still be too strong. Classical spins order too low, which can hide that in the temperature.", "The remaining notes are on the crystal's structure and ground state.", "In our tests on oxides of divalent Mn or Ni, the gap in r²SCAN with a U was mostly too narrow, by up to 1.8 eV.", "r²SCAN+U can choose the wrong magnetic order, or give one to a crystal that really has none."], "caution": "The crystal's structure or ground state is in some doubt; see the notes after the results.", "structure": {"cell": {"a": 8.189}, "sites": [["Li", "8c", 0.5034, 0.5034, 0.5034], ["Ni", "4a", 0.125, 0.125, 0.125], ["Ge", "12d", 0.125, 0.6222, 0.6278], ["O", "8c", 0.3659, 0.3659, 0.3659], ["O", "24e", 0.1, 0.8731, 0.1063]], "relaxed_in": "r²SCAN+U (U = 2.4 eV on Ni)", "starting_structure": "a measured one from the Crystallography Open Database"}, "values": {"curie_temperature_K": 0.62, "mean_field_temperature_K": 0.97, "curie_weiss_temperature_K": 0.97, "model_keeps_the_order": true, "magnon_bandwidth_meV": 0.41, "spin_wave_stiffness_meV_Å2": 0.82, "exchange_stiffness_pJ_per_m": 0.0, "mean_spins_with_what_they_induce_μB": {"Ni": 2.0}, "chief_couplings": [{"pair": "Ni–Ni", "distance_Å": 5.01, "neighbours": 6, "J_meV": 0.05}, {"pair": "Ni–Ni", "distance_Å": 8.19, "neighbours": 6, "J_meV": -0.01}]}, "ground_state": {"method": "r²SCAN+U", "program": "dft", "energy_above_hull_meV_per_atom": 0, "magnetic_order": "ferromagnetic", "kind_of_order_is_decided_in_this_method": false}, "notes_on_the_results": {"notes": ["They are fitted to E = −Σ J e·e over pairs of unit vectors, so a positive J favours parallel spins. There are 3 couplings, out to 8.2 Å, which take in those of longer bonds. Of the couplings, 1 is too small to tell from none, and taken as none. The fit misses the energies by 0.01 meV per spin, where those energies span 0.20 meV per spin.", "All of one atom's couplings add up to: Ni +0.25 meV.", "In the model this order is stable against every small turn, so no spiral, canting or other order lies lower.", "The remaining notes are on the crystal's structure and ground state.", "The magnetic order is undecided, since the lowest states are too close to rank with confidence.", "The gap depends on the order: in r²SCAN+U and on the same k-points, another state, with opposed spins and no net moment, has a gap that is 0.05 eV wider."]}, "run_times": {"this_property": ["r²SCAN+U single point, 9 runs (spin-polarised): from 9 s (56 atoms, 3×3×3 k-mesh) to 73 s (112 atoms, 8 k-points) on 16 vCPUs, summing to 4.5 min.", "UppASD, classical Heisenberg Monte Carlo temperature scan with the model's ground state and spin waves (4 spins and 24 couplings per cell, supercells of some thousands of spins): 19 s on 16 vCPUs (AMD EPYC).", "Together these used 78 vCPU-minutes."]}}